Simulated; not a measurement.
{"material": "amorphous Ga₈Se₆₂S₃₀", "family": "selector and phase-change alloys", "design": {"base": "Se", "second": "S", "second_percent": 30, "third": "Ga", "third_percent": 8, "fourth": null, "fourth_percent": 0}, "nominal_atomic_percent": {"Ga": 8.0, "S": 30.0, "Se": 62.0}, "method": "One cell of this glass, which learned potentials quenched from the melt and DFT then relaxed. One cell's values scatter about the glass's. The melts were cooled under a load, which was chosen to bring six trial glasses near their measured densities. So fast a quench leaves more disorder than a real glass has, and the composition may really crystallise or unmix. VASP then calculated the cells in r²SCAN+rVV10 at one k-point, without spin. A learned potential proposes how the ions follow a strain or a field, and directions in which it slides are pinned. That can leave one cell's modulus a fifth too high. The moduli are Voigt's averages, an upper bound. Neighbours are counted within 0.4 Å of the sum of their covalent radii but not across four-membered rings, and their means are over the atoms. The mean bond length averages each kind of bond's median. The formation energy is from the elements' crystals and molecules, with no correction. The electrons' responses are plain r²SCAN's. The spectrum is of independent electrons on a finer mesh, with the empty bands raised by HSE06's shift. Tauc's line is fitted where α is 100,000 to 400,000 per cm. The index is at 1550 nm, from that spectrum alone. The index leaves out the defects' absorption, below the Tauc gap or under 0.25 eV in r²SCAN. A nearly gapless cell's index can be a fifth from the others'.", "check_against_measurements": {"summary": "Against measurements on chalcogenide films and glasses, this method's mean error, and its root-mean-square error in a change, were: density 3% low and 4% (32 cases, and 1 with no value); Young's modulus 14% low and 20% (32 cases); index 7% high and 11% (18 cases); dielectric constant κ 4% high and 24% (8 cases, and 2 with no value); Tauc gap 22% low and 29% (27 cases). Over amorphous materials of all sorts, they were 1% high and 2% for 50 bond lengths, and 1% high and 13% for 53 coordination numbers. Between like materials the Tauc gap did no better than predicting no change. There were too few cases to judge dielectric constant κ. No formation energy or thermal conductivity was compared.", "properties": {"density": {"bar": "met", "least_change_taken_as_resolved": "10%"}, "Young's modulus": {"bar": "missed, with an error in a change of 20%, against a bar of 13% and 44% for predicting no change", "least_change_taken_as_resolved": "22%"}, "refractive index": {"bar": "missed, with an error in a change of 11%, against a bar of 3.5% and 22% for predicting no change", "least_change_taken_as_resolved": "13%"}, "mean bond length": {"bar": "missed, with an error in a change of 2.7% among films, against a bar of 2% and 22% for predicting no change", "least_change_taken_as_resolved": "4%"}, "mean coordination number": {"bar": "missed, with an error in a change of 13% (15% among films), against a bar of 10% and 69% for predicting no change", "least_change_taken_as_resolved": "17%"}}, "failed": {"Tauc gap, between like materials": "an error in a change of 29%, against a bar of 9% and 24% for predicting no change"}}, "atoms_in_the_cell": {"Ga": 8, "S": 30, "Se": 62}, "density_g_per_cm3": 3.733, "youngs_modulus_gpa": 12.877, "mean_coordination": 2.2, "mean_bond_length_angstrom": 2.294, "formation_energy_ev_per_atom": -0.028, "bulk_modulus_gpa": 11.694, "shear_modulus_gpa": 4.891, "failures": [], "structure_from_the_learned_potential": {"cubic_cell_side_angstrom": 14.16, "positions_angstrom": {"Ga": [[7.827, 11.619, 6.694], [7.67, 13.763, 3.509], [10.712, 0.289, 5.831], [5.431, 0.314, 6.164], [5.118, 11.142, 4.276], [4.194, 8.607, 2.407], [4.725, 0.227, 2.679], [2.075, 2.346, 2.851]], "S": [[6.753, 3.732, 11.106], [7.351, 5.371, 10.047], [8.22, 9.426, 6.293], [7.146, 5.811, 3.077], [3.375, 1.249, 6.538], [12.871, 13.822, 5.367], [2.475, 7.303, 3.149], [13.561, 9.935, 3.653], [11.435, 8.661, 10.658], [5.113, 7.502, 0.616], [6.021, 12.447, 2.578], [0.679, 2.228, 1.041], [11.594, 0.289, 11.517], [1.25, 9.102, 0.35], [0.175, 10.398, 5.445], [11.343, 10.843, 7.228], [2.637, 0.261, 3.454], [2.901, 11.178, 3.876], [3.792, 10.209, 8.348], [4.861, 13.49, 13.425], [3.271, 1.785, 11.715], [6.849, 0.608, 7.903], [5.565, 12.147, 6.306], [10.218, 6.444, 7.195], [12.309, 4.774, 2.323], [11.329, 7.989, 1.562], [6.228, 1.264, 4.242], [1.863, 9.968, 12.819], [0.809, 4.244, 0.666], [3.521, 6.936, 9.414]], "Se": [[8.867, 9.792, 13.075], [10.934, 4.852, 10.671], [13.586, 8.656, 10.507], [3.313, 13.359, 9.237], [9.527, 2.936, 7.553], [9.21, 12.618, 4.958], [0.867, 3.809, 7.57], [9.127, 6.224, 11.086], [8.268, 12.061, 9.012], [4.981, 1.188, 0.506], [10.336, 0.828, 8.136], [10.065, 13.805, 12.926], [7.174, 8.71, 8.079], [12.459, 2.089, 12.574], [4.677, 6.5, 5.745], [8.541, 9.796, 9.656], [2.64, 7.595, 5.31], [5.935, 8.341, 11.565], [12.987, 9.468, 7.016], [7.138, 2.77, 7.945], [10.716, 3.556, 12.723], [0.526, 3.486, 9.975], [10.832, 1.024, 2.541], [8.774, 0.4, 1.574], [10.791, 10.489, 11.857], [3.981, 3.064, 7.589], [11.845, 12.247, 8.945], [8.544, 5.206, 1.456], [7.845, 4.905, 4.942], [0.411, 11.592, 12.199], [0.283, 6.813, 11.77], [3.991, 3.731, 2.154], [5.591, 9.34, 13.64], [12.542, 11.899, 0.941], [12.907, 3.688, 4.103], [6.042, 4.499, 13.07], [4.273, 4.238, 5.464], [9.88, 6.191, 5.013], [1.086, 3.993, 4.364], [1.042, 13.534, 13.345], [9.207, 10.518, 1.133], [4.3, 11.357, 10.148], [12.562, 6.956, 2.986], [6.85, 12.657, 13.047], [5.985, 8.993, 3.927], [2.272, 8.701, 8.829], [10.053, 2.149, 4.476], [2.608, 3.749, 10.969], [2.946, 4.542, 0.198], [13.927, 7.377, 13.919], [14.053, 12.845, 8.609], [3.263, 10.753, 1.732], [7.987, 0.218, 11.863], [9.303, 8.611, 2.448], [12.705, 3.654, 7.491], [4.578, 0.923, 10.132], [0.428, 13.064, 1.409], [12.019, 11.551, 3.152], [13.934, 0.498, 7.071], [7.46, 3.4, 0.46], [12.32, 6.06, 7.522], [3.915, 7.025, 11.543]]}}, "structure_relaxed_by_dft": {"cubic_cell_side_angstrom": 14.184, "positions_angstrom": {"Ga": [[7.708, 11.661, 6.527], [7.59, 13.904, 3.47], [10.596, 0.494, 5.885], [5.414, 0.305, 6.215], [4.94, 11.2, 4.181], [3.759, 8.506, 2.538], [4.656, 0.355, 2.743], [2.008, 2.505, 3.023]], "S": [[6.926, 4.053, 11.406], [7.823, 5.536, 10.301], [8.218, 9.593, 5.768], [7.365, 5.847, 3.426], [3.381, 1.16, 6.793], [12.647, 14.163, 4.978], [2.162, 7.055, 3.267], [12.872, 9.694, 2.798], [11.886, 8.548, 9.874], [4.74, 7.54, 0.656], [5.917, 12.56, 2.547], [0.734, 2.331, 1.129], [11.749, 0.633, 11.591], [1.012, 8.385, 14.177], [13.877, 9.812, 4.557], [11.406, 10.74, 6.806], [2.596, 0.388, 3.573], [2.68, 11.344, 3.946], [4.585, 10.844, 9.137], [5.109, 13.651, 13.57], [3.653, 2.472, 12.004], [6.871, 0.504, 7.974], [5.432, 12.167, 6.219], [10.319, 6.316, 7.682], [12.351, 4.432, 2.341], [11.335, 7.13, 0.709], [6.17, 1.351, 4.31], [1.809, 9.787, 12.973], [0.832, 4.292, 0.562], [4.229, 7.437, 9.465]], "Se": [[9.26, 10.053, 12.221], [11.305, 4.91, 11.333], [14.032, 8.926, 9.771], [2.802, 13.6, 10.473], [9.592, 2.535, 8.807], [9.144, 12.838, 4.945], [0.757, 3.531, 7.974], [9.509, 6.377, 11.471], [8.049, 11.73, 8.904], [4.977, 1.36, 0.593], [10.418, 0.444, 8.309], [10.355, 13.242, 12.183], [7.054, 8.59, 7.344], [12.23, 1.976, 13.303], [4.479, 6.486, 5.889], [8.359, 9.392, 9.122], [2.349, 7.39, 5.413], [6.099, 8.841, 12.009], [12.573, 8.999, 6.182], [7.331, 2.63, 7.927], [10.534, 3.538, 13.177], [0.594, 3.231, 10.379], [10.63, 1.478, 2.839], [8.799, 0.636, 1.604], [11.192, 10.429, 10.922], [4.035, 2.98, 7.794], [12.546, 11.798, 8.409], [8.8, 4.921, 1.956], [7.951, 5.181, 5.402], [0.344, 11.487, 12.728], [0.694, 6.965, 10.891], [3.949, 3.853, 2.182], [5.625, 9.457, 0.037], [12.11, 12.862, 1.185], [12.856, 3.665, 4.31], [6.26, 4.981, 13.303], [4.331, 4.171, 5.674], [9.859, 6.631, 5.557], [1.012, 3.966, 4.689], [1.081, 13.393, 13.842], [9.833, 10.225, 0.339], [4.114, 11.754, 11.087], [12.312, 6.683, 2.62], [7.123, 12.847, 13.562], [5.646, 8.99, 3.878], [3.122, 9.236, 8.773], [9.695, 2.434, 4.772], [2.61, 4.179, 11.055], [2.976, 4.697, 0.221], [13.753, 7.193, 12.875], [0.39, 12.436, 7.456], [2.629, 10.575, 1.894], [8.142, 14.011, 11.724], [9.351, 8.062, 1.094], [12.652, 3.25, 7.742], [4.398, 1.172, 10.385], [0.134, 13.394, 1.851], [11.476, 11.436, 2.927], [14.061, 0.391, 6.585], [7.368, 3.564, 0.703], [12.394, 5.691, 7.867], [4.173, 7.415, 11.651]]}}, "run_times": ["melt and quench on a learned NEP in LAMMPS, and an anneal on PET-MAD-S 1.6, 6 runs (100 atoms): 732 to 1,389 s each on 4 vCPUs (AMD EPYC, Intel Xeon).", "r²SCAN+rVV10 relaxation in VASP, 6 runs (100 atoms): 1,047 to 2,803 s each on 16 vCPUs (AMD EPYC, Intel Xeon).", "r²SCAN response to a field in VASP, with no result, 3 runs: 96 to 123 s each on 16 vCPUs (Intel Xeon).", "r²SCAN+rVV10 elastic constants in VASP, 5 runs (100 atoms): 972 to 1,997 s each on 16 vCPUs (AMD EPYC, Intel Xeon).", "HSE06 levels in VASP, 4 runs (100 atoms): 181 to 587 s each on 16 vCPUs (AMD EPYC, Intel Xeon).", "r²SCAN optical spectrum in VASP, 4 runs (100 atoms): 471 to 974 s each on 16 vCPUs (AMD EPYC, Intel Xeon).", "r²SCAN response to a field in VASP (100 atoms): 3,052 s on 16 vCPUs (AMD EPYC).", "a step, with no result: 284 s on 16 vCPUs (Intel Xeon).", "r²SCAN+rVV10 elastic constants in VASP, with no result: 691 s on 16 vCPUs (AMD EPYC)."]}